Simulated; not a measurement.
{"formula": "YScCr2B8", "space_group": "Pmc2_1", "property": "orbital make-up of the electronic states", "method": {"name": "r²SCAN, with Löwdin's projections of the states", "program": "our DFT code", "known_error": "In our tests on 61 crystals, our DFT code and VASP agreed within 0.05 eV on a centre and 1 point on a share nine times in ten, but another choice of orbitals often changes a share by 10 to 60% of itself, and typically moves a centre by 0.1 eV, or by 0.3 for an early metal's d and 0.7 for a metal's p."}, "notes": ["Our DFT code projects the states on free atoms' orbitals, made orthogonal by Löwdin's method, and our own script averages over energy, so counts and shares are approximate.", "A shell's centre is the mean energy of the middle 80% of its filled states, over all its element's atoms, and its marks are the means around their 10% and 90% points. Its count includes its share of the bonds, so a formally empty shell has one too.", "Energies are from the Fermi level, and states are counted down to −17 eV. A shell may have gaps between its marks, so its centre is a mean and needn't be a level. Weight in a distant band can pull a mark far out, and the centre too.", "Densities of states are of both spins, and are converged to about 5%, except beside narrow peaks and in dips. Those at the Fermi level are averaged over about 0.1 eV, so beside a steep edge they take in its tail.", "The rest of the states lies in shells that aren't named, such as most elements' outer s, or in no orbital, as between the atoms. Most metals' empty p shells aren't projected on, so their neighbours' counts and shares take in part of that weight.", "The d shells of Y and Sc are wide enough to take in part of the neighbours' states, so their weight in the filled states and at the Fermi level can be too high.", "The remaining notes are on the crystal's structure and ground state.", "r²SCAN puts the magnetic metals Cr, Fe and Co too low in energy beside many of their compounds, so one that has been made can seem unstable, most of all where that element is among its competing phases.", "r²SCAN can give a metal moments that are too large, or that the real one lacks, and can choose the wrong order."], "values": {"filled_shells": {"Y 4d": {"electrons_per_atom": 2.1, "centre_eV": -4.11, "lower_mark_eV": -9.8, "upper_mark_eV": -1.0}, "Sc 3d": {"electrons_per_atom": 1.7, "centre_eV": -3.23, "lower_mark_eV": -8.3, "upper_mark_eV": -0.8}, "Cr 3d": {"electrons_per_atom": 5.0, "centre_eV": -2.67, "lower_mark_eV": -6.6, "upper_mark_eV": -1.0}, "B 2p": {"electrons_per_atom": 2.5, "centre_eV": -4.55, "lower_mark_eV": -9.4, "upper_mark_eV": -1.8}}, "states_at_the_fermi_level_per_eV_per_atom": 0.041, "mean_states_per_eV_per_atom_in_ranges_from_the_fermi_level": {"−1.5 to 0 eV": 0.26, "−0.3 to 0 eV": 0.083, "0 to 0.3 eV": 0.059, "0 to 1.5 eV": 0.31}, "shares_at_the_fermi_level_percent": {"Cr 3d": 41, "Sc 3d": 19, "B 2p": 19, "Y 4d": 16, "the rest": 4}, "states_at_the_fermi_level_per_eV_per_atom_of_its_element": {"Y 4d": 0.077, "Sc 3d": 0.094, "Cr 3d": 0.1, "B 2p": 0.012}}, "structure": {"cell": {"a": 3.388, "b": 5.876, "c": 11.355}, "sites": [["Y", "2a", 0, 0.1244, 0], ["Sc", "2a", 0, 0.3744, 0.302], ["Cr", "2a", 0, 0.1241, 0.7347], ["Cr", "2a", 0, 0.379, 0.5686], ["B", "2b", 0.5, 0.0382, 0.3356], ["B", "2b", 0.5, 0.1143, 0.1847], ["B", "2b", 0.5, 0.1398, 0.6052], ["B", "2b", 0.5, 0.2292, 0.4577], ["B", "2b", 0.5, 0.2771, 0.8431], ["B", "2b", 0.5, 0.3683, 0.7001], ["B", "2b", 0.5, 0.3851, 0.1208], ["B", "2b", 0.5, 0.4671, 0.965]], "relaxed_in": "r²SCAN", "starting_structure": "a calculated one from the Open Quantum Materials Database"}, "ground_state": {"method": "r²SCAN", "program": "our DFT code", "energy_above_hull_meV_per_atom": 10, "magnetic_order": "ferrimagnetic"}, "notes_on_the_results": {"notes": ["Within 1.5 eV of the Fermi level the density of states, per eV and atom and averaged over about 0.1 eV, is highest (0.63) at the upper end of that range. Within 1.5 eV of the Fermi level it is lowest (0.035) at +0.05 eV.", "The remaining notes are on the crystal's structure and ground state.", "Its opposed Cr moments are equal, as in an antiferromagnet, and it counts as ferrimagnetic only because no symmetry relates their sites."]}, "run_times": {"this_property": ["Our DFT code, r²SCAN single point with density of states (24 atoms, 198 k-points, 1,254-point k-mesh for the density of states, spin-polarised): 2.5 min on 16 vCPUs (AMD EPYC)."]}}